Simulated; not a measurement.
{"subject": "InGaZnO₄ with La on 11.1% of the Zn sites (1.4×10²¹ cm⁻³)", "series": ["Dopants on 11.1% of the Zn sites of InGaZnO₄ (1.4×10²¹ cm⁻³)", "La on Zn in InGaZnO₄"], "host": {"name": "InGaZnO₄", "space_group": "R3m", "conventional_vectors_ang": {"a": [-1.655, 2.867, 0.0], "b": [3.311, 0.0, 0.0], "c": [0.0, 0.0, -25.765]}, "about": "Its lattice was relaxed beforehand in our DFT code, with r²SCAN. It's a crystal with its Ga and Zn in separate layers. Real IGZO has those mixed, and in transistors is mostly amorphous.", "conduction_edge_at": "Γ", "valence_edge_at": "0.33 of the way from Γ to Z"}, "cell": {"about": "One neutral dopant in a periodic cell with the undoped lattice, so the dopants form an ordered array, all of them substitutional, with no pairs, clusters or compensating defects. It doesn't show whether so much can be dissolved, or how much of it would be active in a real sample. In particular, one neutral dopant can't form a negative DX centre by taking another's electron.", "formula": "Zn8In9Ga9O36La", "nearest_dopants_apart_ang": 9.9, "vectors_ang": [[-4.966, 8.601, 0.0], [9.932, 0.0, 0.0], [4.966, -0.956, -8.588]]}, "structure": {"method": "r²SCAN in VASP 6.6.1 (our patched build), on a k-mesh of 3×3×3, through Γ, with our own optimiser. PBEsol first relaxed 6 starts with no symmetry in a cell of 63 atoms: the dopant on its site, with its neighbours moved out or in, with a bond broken in either of two ways, and shaken. r²SCAN then relaxed the lowest few there, each with the symmetry that it nearly had, and the best once more with no symmetry and a bond stretched. A form with less symmetry is taken only if it's lower by about 0.03 eV. In r²SCAN, a dopant whose valence differs from the replaced atom's began with a moment, and unless one is given lost it, or was lower without it. A hybrid's own relaxation, which wasn't run, might trap a carrier that this leaves free.", "site": "Zn site, beside 4 O", "point_group": "m", "dopant's_move_ang": 0.12, "bonds_ang": ["O 2.201", "O 2.253", "O 2.265", "O 2.265"], "the_replaced_atom's_bonds_ang": ["O 1.969", "O 1.993", "O 1.993", "O 1.993"], "atoms_near_the_dopant_ang": ["La 0.000 0.000 0.000", "O 0.000 0.036 -2.201", "O 0.000 2.132 0.730", "O -1.872 -1.030 0.752", "O 1.872 -1.030 0.752", "O 0.000 0.030 2.546", "Ga -1.688 -0.956 2.699", "Ga 1.688 -0.956 2.699", "Ga 0.000 1.986 2.714", "Zn 1.703 -2.904 0.092", "Zn -1.703 -2.904 0.092", "Zn 3.388 0.046 0.077", "Zn -3.388 0.046 0.077", "Zn -1.687 2.964 0.108", "Zn 1.687 2.964 0.108", "In 0.000 2.000 -3.063", "In -1.684 -0.928 -3.121", "In 1.684 -0.928 -3.121", "O 1.650 -2.766 -1.860", "O -1.650 -2.766 -1.860", "O 3.255 0.032 -1.867", "O -3.255 0.032 -1.867", "O -1.630 2.879 -1.847", "O 1.630 2.879 -1.847", "O 0.000 -3.751 0.667", "O 3.298 1.931 0.677", "O -3.298 1.931 0.677"], "notes": ["This cell's shape keeps only a mirror of the crystal's symmetry."]}, "lattice_strain": {"method": "r²SCAN in VASP 6.6.1 (our patched build): the doped cell's stress, less the undoped cell's and corrected for the plane waves' cutoff and the forces left on its atoms, over the host's stiffness. This is the strain that would free the cell, to first order, averaged over the dopant's orientations. It includes the free carriers' own effect. The bands below are at the undoped lattice, and the gap's further change is the undoped host's under this strain, in r²SCAN.", "known_error": "Against measured lattices, for 17 dopants in Si, Ge, diamond, GaAs, GaSb and two oxides, the median error in the strain over the dopants' density was 0.25 Å³, or 9%, with every sign right, which passed our check. In those oxides, Nb's in SrTiO₃ was 1% too large, and Sn's in In₂O₃ 37% too small. It has no layered host.", "mean_linear_strain_percent": 0.879, "by_axis_percent": {"across c": 0.482, "along c": 1.674}, "linear_strain_over_the_dopants'_density_ang3": 6.45, "gap's_further_change_eV": -0.122}, "bands": {"method": "Each method is a self-consistent run in VASP 6.6.1 (our patched build) on the structure above, with a Gaussian smearing of 0.08 eV and no spin–orbit coupling. Our own script unfolds its orbitals by projecting them on the host's Bloch states. A doped cell's band edge is where most of the weight of the host's edge state has gone, so the dopant's own states may lie in the gap beyond it. Where the dopant splits degenerate states, an edge or valley is the mean of those that fold onto one k-point of the cell. Changes are from the same cell with no dopant, and an edge's own shift is against the mean potential at the cores of the host's atoms beyond the dopant's neighbours. A share on an atom is that of the weight within all the atoms' spheres. Carriers count as free where over half of their orbital (or 35%, if that gives a whole number of them) lies on the host's few states nearest the edge, or nearly all on its nearest dozen, and the edge itself holds some. Two filled orbitals that share one such state evenly count as one. The plane waves reach 430 eV, with the PAW files Ga_d_GW, In_d_GW, La_GW, O_GW and Zn_GW. The undoped host's Fermi surface for that many carriers comes from fine k-meshes of its primitive cell, in the same method, at 0 K, and gives the rigid bands' values. The unfolded band's shift and slope at one pair of k-points then give the values with the dopant, and those with the same carriers in a uniform background in its place. Those points lie away from the array's Bragg planes, on HSE06's surface for the nearest of 0.5, 1, 2 or 3 carriers in the cell. An ordered array also slows an orbital just by mixing in the host's states that it folds nearby, as a random alloy wouldn't. So the slope is divided by that which the same mixture of up to 14 of the nearest would have in the rigid bands. The Fermi level and the edges keep the array's repulsion between those states, except among nearly level ones, whose mean is taken. The optical mass is ne²/ε₀ωp², with ωp unscreened, so a measured plasma edge lies lower by about √ε∞. It has no enhancement by phonons. None of these functionals has the carriers' dynamical screening, which narrows a real doped crystal's gap, and only the hybrid has part of their exchange. The absorption edge is the lowest vertical transition that the carriers don't block, whether or not it's allowed, with no excitons or band tails. The band that holds no carriers is taken to shift as its edge does. The array folds host states near the conduction edge onto each other, and the dopant's self-consistent potential mixes them. The scattering potential is the root-mean-square matrix element between those that first become nearly level, about 1.51 eV from the edge and 0.73 Å⁻¹ apart, times the cell's volume. Where a second band is nearly level at the same wavevector, the mean includes the element with it too, which may be zero by symmetry. In the Born approximation the rate of scattering between them goes as its square. It isn't a mobility, and says nothing of scattering between other states. It's left out where the dopant mixes them strongly with further levels.", "known_error": "The masses missed our check against measured plasma energies: for 10 pairs of host and dopant, HSE06's median error was 32%, and the meta-GGAs' 19 to 34%. In HSE06, Mo in In₂O₃ got no mass, and counts as a miss. P in Ge was within 1%, Sn in In₂O₃ about 10% too light, C in GaAs 45% too heavy, and Nb in SrTiO₃ 65% too light. Two labs' masses for Al in ZnO themselves differ by a factor of 1.8. The rise of the absorption edge, or of the Fermi level over the valence edge, missed our check: for 10 donors in oxides and GaN, HSE06's was always above the measured one, by a median of 0.24 eV, or 82%, and the meta-GGAs' by 0.23 to 0.29 eV. It had the right order in 39 of the 41 pairs of one lab's samples that differ by over 0.05 eV. The gap's narrowing by carriers missed our check: for Si in β-Ga₂O₃ and Zn in GaAs, HSE06 gave only about 12% of that inferred from measurements, and the meta-GGAs about 5%. In our tests on F in ZnO and Al in Si, a cutoff of 620 eV with finer grids moved the meta-GGAs' change of gap, Fermi level and mass by at most 1%. For Al in 54 atoms of Si, a finer k-mesh moved HSE06's by 3%, 1% and under 1%. The array's shape matters. For 147 dopants in two shapes of cell, scaled to one concentration, r²SCAN's change of gap differed by a median of 0.012 eV (28% of it), and for one in ten by over 0.04 eV, or more than its own size. Between two shapes of cell, for 120 donors and acceptors in r²SCAN, the dopant's effect on the Fermi level differed by a median of 0.006 eV (2% of its depth), and for one in ten by over 0.04 eV (9%). Its effect on the mass differed by under 4% of the mass for nine in ten.", "HSE06, a screened hybrid": {"k_mesh": "2×2×2, shifted off Γ", "spin": "It was run without spin.", "outcome": "Each dopant gives 1 free electron to the host's conduction band, or 1.4×10²¹ cm⁻³.", "undoped_gap_eV": 2.995, "gap_change_eV": 0.062, "conduction_edge": {"shift_eV": -0.11, "weight_kept_percent": 95, "on_the_dopant_percent": 0.8}, "valence_edge": {"shift_eV": -0.172, "weight_kept_percent": 72, "on_the_dopant_percent": 0.3}, "free_electrons": {"with_the_dopant": {"fermi_level_above_the_conduction_edge_eV": 1.336, "fermi_level_above_the_valence_edge_eV": 4.392, "absorption_edge's_rise_eV": 1.406, "optical_mass_in_electron_masses": 0.446, "unscreened_plasma_energy_eV": 2.05}, "undoped_in_a_uniform_background": {"gap_change_eV": -0.13, "fermi_level_above_the_conduction_edge_eV": 1.374, "absorption_edge's_rise_eV": 1.253, "optical_mass_in_electron_masses": 0.441, "unscreened_plasma_energy_eV": 2.06}, "undoped_with_rigid_bands": {"fermi_level_above_the_conduction_edge_eV": 1.329, "absorption_edge's_rise_eV": 1.338, "optical_mass_in_electron_masses": 0.453, "optical_mass_by_axis": {"across c": 0.424, "along c": 0.526}, "unscreened_plasma_energy_eV": 2.04, "states_at_the_fermi_level_per_eV_cm3": 2e+21}}, "band_at_the_fermi_surface": {"slope_over_the_undoped_band's": 1.02, "with_only_the_seven_nearest_put_down_to_the_array": 1.02, "with_the_array's_own_slowing": 1.01, "weight_kept_percent": 95, "on_the_dopant_percent": 0.9, "mostly_in_its_shell": "f", "on_the_replaced_atom_when_undoped_percent": 0.9}, "scattering_potential_for_electrons_eV_ang3": 8.0}, "r²SCAN, a meta-GGA": {"k_mesh": "5×5×5, through Γ", "spin": "It was run without spin.", "outcome": "Each dopant gives 1 free electron to the host's conduction band, or 1.4×10²¹ cm⁻³.", "undoped_gap_eV": 1.749, "gap_change_eV": 0.218, "conduction_edge": {"shift_eV": 0.036, "weight_kept_percent": 94, "on_the_dopant_percent": 0.8}, "valence_edge": {"shift_eV": -0.183, "weight_kept_percent": 78, "on_the_dopant_percent": 0.4}, "free_electrons": {"with_the_dopant": {"fermi_level_above_the_conduction_edge_eV": 1.297, "fermi_level_above_the_valence_edge_eV": 3.264, "absorption_edge's_rise_eV": 1.523, "optical_mass_in_electron_masses": 0.47, "unscreened_plasma_energy_eV": 2.0}, "undoped_in_a_uniform_background": {"gap_change_eV": -0.002, "fermi_level_above_the_conduction_edge_eV": 1.344, "absorption_edge's_rise_eV": 1.351, "optical_mass_in_electron_masses": 0.463, "unscreened_plasma_energy_eV": 2.01}, "undoped_with_rigid_bands": {"fermi_level_above_the_conduction_edge_eV": 1.338, "absorption_edge's_rise_eV": 1.346, "optical_mass_in_electron_masses": 0.464, "optical_mass_by_axis": {"across c": 0.444, "along c": 0.512}, "unscreened_plasma_energy_eV": 2.01, "states_at_the_fermi_level_per_eV_cm3": 2.1e+21}}, "band_at_the_fermi_surface": {"slope_over_the_undoped_band's": 0.99, "with_only_the_seven_nearest_put_down_to_the_array": 0.99, "with_the_array's_own_slowing": 0.98, "weight_kept_percent": 94, "on_the_dopant_percent": 1.1, "mostly_in_its_shell": "f", "on_the_replaced_atom_when_undoped_percent": 0.8}, "scattering_potential_for_electrons_eV_ang3": 12.0}, "TASK, a meta-GGA made for band gaps": {"k_mesh": "5×5×5, through Γ", "spin": "It was run without spin.", "outcome": "Each dopant gives 1 free electron to the host's conduction band, or 1.4×10²¹ cm⁻³.", "undoped_gap_eV": 2.672, "gap_change_eV": 0.185, "conduction_edge": {"shift_eV": -0.009, "weight_kept_percent": 94, "on_the_dopant_percent": 0.9}, "valence_edge": {"shift_eV": -0.194, "weight_kept_percent": 79, "on_the_dopant_percent": 0.4}, "free_electrons": {"with_the_dopant": {"fermi_level_above_the_conduction_edge_eV": 1.223, "fermi_level_above_the_valence_edge_eV": 4.08, "absorption_edge's_rise_eV": 1.419, "optical_mass_in_electron_masses": 0.476, "unscreened_plasma_energy_eV": 1.99}, "undoped_in_a_uniform_background": {"gap_change_eV": -0.034, "fermi_level_above_the_conduction_edge_eV": 1.262, "absorption_edge's_rise_eV": 1.239, "optical_mass_in_electron_masses": 0.47, "unscreened_plasma_energy_eV": 2.0}, "undoped_with_rigid_bands": {"fermi_level_above_the_conduction_edge_eV": 1.249, "absorption_edge's_rise_eV": 1.26, "optical_mass_in_electron_masses": 0.474, "optical_mass_by_axis": {"across c": 0.443, "along c": 0.549}, "unscreened_plasma_energy_eV": 1.99, "states_at_the_fermi_level_per_eV_cm3": 2.1e+21}}, "band_at_the_fermi_surface": {"slope_over_the_undoped_band's": 0.99, "with_only_the_seven_nearest_put_down_to_the_array": 0.99, "with_the_array's_own_slowing": 0.98, "weight_kept_percent": 95, "on_the_dopant_percent": 1.1, "mostly_in_its_shell": "f", "on_the_replaced_atom_when_undoped_percent": 0.8}, "scattering_potential_for_electrons_eV_ang3": 17.0}, "LAK, a meta-GGA made for gaps and bonding": {"k_mesh": "5×5×5, through Γ", "spin": "It was run without spin.", "outcome": "Each dopant gives 1 free electron to the host's conduction band, or 1.4×10²¹ cm⁻³.", "undoped_gap_eV": 1.981, "gap_change_eV": 0.239, "conduction_edge": {"shift_eV": 0.053, "weight_kept_percent": 94, "on_the_dopant_percent": 0.8}, "valence_edge": {"shift_eV": -0.186, "weight_kept_percent": 79, "on_the_dopant_percent": 0.4}, "free_electrons": {"with_the_dopant": {"fermi_level_above_the_conduction_edge_eV": 1.266, "fermi_level_above_the_valence_edge_eV": 3.486, "absorption_edge's_rise_eV": 1.513, "optical_mass_in_electron_masses": 0.47, "unscreened_plasma_energy_eV": 2.0}, "undoped_in_a_uniform_background": {"gap_change_eV": 0.017, "fermi_level_above_the_conduction_edge_eV": 1.312, "absorption_edge's_rise_eV": 1.337, "optical_mass_in_electron_masses": 0.463, "unscreened_plasma_energy_eV": 2.02}, "undoped_with_rigid_bands": {"fermi_level_above_the_conduction_edge_eV": 1.309, "absorption_edge's_rise_eV": 1.317, "optical_mass_in_electron_masses": 0.464, "optical_mass_by_axis": {"across c": 0.443, "along c": 0.511}, "unscreened_plasma_energy_eV": 2.01, "states_at_the_fermi_level_per_eV_cm3": 2.1e+21}}, "band_at_the_fermi_surface": {"slope_over_the_undoped_band's": 0.99, "with_only_the_seven_nearest_put_down_to_the_array": 0.98, "with_the_array's_own_slowing": 0.98, "weight_kept_percent": 94, "on_the_dopant_percent": 1.2, "mostly_in_its_shell": "f", "on_the_replaced_atom_when_undoped_percent": 0.9}, "scattering_potential_for_electrons_eV_ang3": 10.0}, "agreement": "The methods agree on the number of free carriers. At the undoped lattice the gap widens in HSE06, r²SCAN, TASK and LAK. Against the rigid bands', the optical mass changes by no more than 8% in HSE06, r²SCAN, TASK and LAK."}, "run_times": ["PBEsol relaxation of a doped cell in VASP, 6 runs (63 atoms): 440 to 998 s each on 8 vCPUs (AMD EPYC).", "r²SCAN relaxation of a doped cell in VASP, 2 runs (63 atoms): 3,584 to 4,606 s each on 32 vCPUs (AMD EPYC, Intel Xeon).", "r²SCAN bands of the doped cell in VASP (63 atoms): 2,013 s on 32 vCPUs (AMD EPYC).", "r²SCAN stress of the doped cell in VASP (63 atoms): 5,291 s on 32 vCPUs (AMD EPYC).", "r²SCAN stress of the undoped cell in VASP (63 atoms): 3,792 s on 32 vCPUs (AMD EPYC).", "r²SCAN bands of the undoped cell in VASP (63 atoms): 2,263 s on 32 vCPUs (AMD EPYC).", "r²SCAN bands of the undoped cell with carriers in a uniform background in VASP (63 atoms): 2,370 s on 32 vCPUs (AMD EPYC).", "TASK bands of the doped cell in VASP (63 atoms): 2,389 s on 32 vCPUs (AMD EPYC).", "TASK bands of the undoped cell in VASP (63 atoms): 4,301 s on 32 vCPUs (AMD EPYC).", "TASK bands of the undoped cell with carriers in a uniform background in VASP (63 atoms): 6,111 s on 32 vCPUs (AMD EPYC).", "LAK bands of the doped cell in VASP (63 atoms): 2,584 s on 32 vCPUs (Intel Xeon).", "LAK bands of the undoped cell in VASP (63 atoms): 1,437 s on 32 vCPUs (Intel Xeon).", "LAK bands of the undoped cell with carriers in a uniform background in VASP (63 atoms): 2,678 s on 32 vCPUs (AMD EPYC).", "HSE06 bands of the doped cell in VASP (63 atoms): 7,570 s on 32 vCPUs (Intel Xeon).", "HSE06 bands of the undoped cell in VASP (63 atoms): 5,249 s on 32 vCPUs (AMD EPYC).", "HSE06 bands of the undoped cell with carriers in a uniform background in VASP (63 atoms): 11,354 s on 32 vCPUs (Intel Xeon)."]}